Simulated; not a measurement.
{"formula": "Sm2O3", "space_group": "C2/m", "property": "the gap and the moments in a hybrid functional", "method": {"name": "a hybrid functional, starting from the crystal as relaxed in r²SCAN", "program": "dft", "settings": {"hybrid": "PBE0"}, "run_in": "PBE0", "as_run": ["The DFT code calculated the crystal as relaxed in r²SCAN, with no atom moved, in PBE0, which has 25% exact exchange at every range, with the rest of exchange and correlation from PBE."], "in_general": "Bands and any moments are made self-consistent in the hybrid from the ground state's magnetic order, with atoms held and without spin–orbit coupling. The less a crystal screens, the more exact exchange it needs. In our tests against 125 nonmagnetic solids' measured gaps, HSE06 was mostly nearer where PBE0 gave under 5 eV, which averaged 0.5 too wide. PBE0 was nearer above. Beyond 6.5 eV both fell short. The DFT code gives the levels and the moments, and our own scripts find the band edges among them.", "caveats": ["The 4f electrons of Sm are held in the core, so these bands lack their levels, some of which may really lie inside a gap.", "Our PAW files hold the 4f electrons of Sm in the core, as those of a trivalent ion, so its 4f moments and levels are left out unless a method treats that shell by name."]}, "notes": ["The DFT code calculated the crystal as relaxed in r²SCAN, with no atom moved, in PBE0, which has 25% exact exchange at every range, with the rest of exchange and correlation from PBE.", "The 4f electrons of Sm are held in the core, so these bands lack their levels, some of which may really lie inside a gap."], "structure": {"cell": {"a": 14.233, "b": 3.614, "c": 8.856, "beta": 99.92}, "sites": [["Sm", "4i", 0.1348, 0, 0.4879], ["Sm", "4i", 0.1904, 0, 0.1377], ["Sm", "4i", 0.4663, 0, 0.188], ["O", "2a", 0, 0, 0], ["O", "4i", 0.027, 0, 0.6558], ["O", "4i", 0.2963, 0, 0.3744], ["O", "4i", 0.3248, 0, 0.0279], ["O", "4i", 0.3712, 0, 0.7155]], "relaxed_in": "r²SCAN", "starting_structure": "a measured one from the Crystallography Open Database"}, "values": {"band_gap_by_PBE0_in_eV": 6.01}, "notes_on_the_results": {"notes": ["Band gap (PBE0): 6.01 eV, indirect, from Γ to the zone-boundary point k = (1, 0, 0). The least direct gap is 6.16 eV, at a point near k = (0.88, 0, −0.06). r²SCAN's own gap is 4.28 eV, and its least direct gap is 4.40 eV. Here k is in the reciprocal axes of the conventional cell."]}, "run_times": {"this_calculation": ["PBE0 single point with band energies (15 atoms, 25 k-points, bands at 8 k-points): 1.9 min on 16 vCPUs (AMD EPYC)."]}}